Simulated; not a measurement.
{"formula": "Ac2HfP2N6", "space_group": "R-3m", "property": "relaxed structure and formation energy", "method": {"name": "r²SCAN", "program": "dft", "known_error": "On compounds other than oxides and halides in our tests, it missed measured formation enthalpies by 0.06 eV per atom and volumes by 1.6% on average. Its competing phases and elements may have used any of our builds."}, "notes": ["A learned potential took the relaxation's first steps, and DFT finished it. No distortion of lower symmetry was looked for, except any that an order of spins or orbitals brings, so the crystal may be unstable against one.", "The values with spin–orbit coupling rest on a further run, with no atom moved. All the others leave it out.", "In our tests the cohesive energies of 22 transition metals missed by 0.4 eV per atom on average, and a compound carries its elements' errors in proportion.", "The formation energy is relative to fcc Ac, hcp Hf, black P (measured enthalpies usually start from red P or else from white P, which lies higher) and N₂ molecules.", "Our list of phases has no other structure of this formula, so none was compared.", "Actinium has no stable isotope, so this crystal is radioactive.", "The gap in r²SCAN is typically 20 to 30% too narrow, by our tests.", "With spin–orbit coupling a gap in r²SCAN is usually too narrow, so it needn't be nearer the real one than the gap without."], "values": {"formation_energy_eV_per_atom": -1.464, "energy_above_hull_meV_per_atom": 0, "cohesive_energy_eV_per_atom": 5.91, "band_gap_eV": 2.2, "gap_is_direct": false, "least_direct_gap_eV": 2.66, "density_g_per_cm3": 8.41, "volume_Å3_per_atom": 13.98, "magnetic_order": "none", "formation_energy_with_spin_orbit_eV_per_atom": -1.459, "band_gap_with_spin_orbit_eV": 2.08, "least_direct_gap_with_spin_orbit_eV": 2.54, "dimensions_of_bonding": 3, "is_polar": false, "nearest_neighbours_Å": {"P–N": 1.62, "Hf–N": 2.15, "Ac–N": 2.87}, "neighbours": {"Ac": "12 N (6 at 2.87, 3 at 3.07 and 3 at 3.34 Å) and 4 P (3 at 3.28 and 1 at 3.34 Å) [3 more P at 3.92 Å]", "Hf": "6 N at 2.15 Å [HfN₆ octahedron]", "P": "3 N at 1.62 Å, 1 P at 2.10 Å and 4 Ac (3 at 3.28 and 1 at 3.34 Å)", "N": "1 P at 1.62 Å, 1 Hf at 2.15 Å (P–N–Hf 157°) and 4 Ac (2 at 2.87, 1 at 3.07 and 1 at 3.34 Å)"}, "shortest_distances_of_other_pairs_Å": {"Ac–Hf": 3.67, "Ac–Ac": 3.95}, "lowest_mixture_of_other_formulas": [{"formula": "Ac2P3N7", "space_group": "C2/c", "share_of_atoms": 0.589, "formation_energy_eV_per_atom": -1.235, "structure_is_by_analogy": true}, {"formula": "AcHf4N6", "space_group": "Cmcm", "share_of_atoms": 0.25, "formation_energy_eV_per_atom": -1.854, "structure_is_from": "Alexandria"}, {"formula": "Ac3PN5", "space_group": "I4/mcm", "share_of_atoms": 0.118, "formation_energy_eV_per_atom": -1.304, "structure_is_from": "Alexandria"}, {"formula": "AcP", "space_group": "Fm-3m", "share_of_atoms": 0.043, "formation_energy_eV_per_atom": -1.75, "structure_is_by_analogy": true}], "energy_above_that_mixture_meV_per_atom": -44}, "structure": {"cell": {"a": 5.686, "c": 16.475}, "sites": [["Ac", "6c", 0, 0, 0.2332], ["Hf", "3a", 0, 0, 0], ["P", "6c", 0, 0, 0.4363], ["N", "18h", 0.1593, 0.8407, 0.588]], "relaxed_in": "r²SCAN", "before_relaxation": {"source": "a calculated one from the Alexandria database", "space_group": "R-3m", "cell": {"a": 5.701, "c": 16.553}, "sites": [["Ac", "6c", 0, 0, 0.2327], ["Hf", "3a", 0, 0, 0], ["P", "6c", 0, 0, 0.4363], ["N", "18h", 0.1598, 0.8402, 0.5879]]}}, "notes_on_the_results": {"notes": ["The hull is built from a list of measured and predicted phases of these elements, in the same method. Most of those were relaxed by a learned potential and then loosely by DFT, which in a few left the potential's cell as it was. Where a further search of such a phase's structure and magnetic order ended lower and lowers the hull, that result counts.", "Through its 12 N, Ac shares faces with 6 Ac, 4 Hf and 1 P, edges with 3 P, and corners with 12 Ac and 3 P. Through its 6 N, Hf shares faces with 8 Ac, and corners with 6 P. Through its 3 N, P shares a face with 1 Ac, edges with 3 Ac, and corners with 3 Ac and 3 Hf.", "The relaxed crystal is itself among the listed phases, one from Alexandria.", "No moments survive from a start with parallel spins.", "The band gap is indirect, from the zone-boundary point k = (0, 0, 1.5) to Γ. The least direct gap lies at Γ. Here k is in the reciprocal axes of the conventional cell."]}, "run_times": {"relaxation_and_ground_state": ["The learned potential PET-MAD, first guess at the structure, which DFT may not use (11 atoms): 17 s on 4 vCPUs (AMD EPYC).", "r²SCAN single point, 3 runs (11 atoms): from 8 s (50 k-points) to 36 s (4×4×4 k-mesh, spin-polarised) on 4 vCPUs (Intel Xeon), summing to 69 s.", "r²SCAN relaxation (11 atoms, 4×4×4 k-mesh, 9 steps): 59 s on 4 vCPUs (Intel Xeon).", "r²SCAN single point with band energies, 2 runs (11 atoms, 4×4×4 k-mesh): 6 s (bands at 18 k-points) and 21 s (bands at 61 k-points) on 4 vCPUs.", "r²SCAN+SOC single point with band energies (11 atoms, 50 k-points, bands at 9 k-points): 63 s on 4 vCPUs (Intel Xeon).", "r²SCAN+SOC single point with band energies (11 atoms, 50 k-points, with a search for the band edges over many further k-points): 36 s on 16 vCPUs (AMD EPYC).", "Together these used 25 vCPU-minutes."]}}